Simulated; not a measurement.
{"material": "amorphous Zn₅₆Ge₃₀W₁₄ oxide", "nominal_atomic_percent": {"Ge": 11.63, "O": 61.24, "W": 5.43, "Zn": 21.71}, "how_its_cells_were_made": "The learned potential PET-MAD-S 1.6 cooled 6 melts of about 100 atoms (starting temperature 3000 to 3500 K) at 66 to 77 K/ps, with its pressure corrected to DFT's, to 45% of their starting temperature, and then to 300 K in a few ps. VASP, in r²SCAN+rVV10 without spin, then relaxed each glass's atoms and volume at 0 K. Springs kept the hot anions from pairing. So fast a quench leaves more disorder than a real glass has, and the composition may really crystallise or unmix.", "cell": "Number 1 of 6. One cell's values scatter about the glass's.", "atoms_in_the_cell": {"Ge": 12, "O": 61, "W": 5, "Zn": 22}, "structure": {"method": "A learned potential's quench, last relaxed in r²SCAN+rVV10 by our DFT code.", "cubic_cell_side_angstrom": 11.13, "positions_angstrom": {"Ge": [[6.52, 2.21, 3.56], [8.52, 1.57, 7.89], [8.95, 2.89, 1.64], [9.36, 0.43, 10.77], [1.92, 2.38, 4.04], [3.09, 0.4, 7.57], [2.01, 2.93, 1.03], [10.36, 9.13, 5.88], [4.31, 4.42, 10.79], [7.42, 9.88, 7.01], [10.07, 5.57, 0.67], [5.18, 9.63, 9.26]], "O": [[3.77, 9.97, 8.09], [6.69, 0.79, 0.97], [8.15, 3.29, 7.73], [9.77, 1.52, 0.97], [5.86, 0.61, 3.73], [5.29, 2.76, 2.43], [1.24, 3.09, 2.58], [0.52, 6.38, 0.99], [6.03, 9.37, 6.09], [4.38, 1.04, 6.57], [0.65, 2.32, 5.2], [2.4, 8.26, 2.24], [10.92, 0.17, 10.02], [1.1, 3.23, 10.72], [9.98, 8.09, 10.12], [10.99, 7.56, 5.33], [8.1, 8.37, 8.01], [4.86, 10.85, 10.49], [2.94, 1.45, 0.97], [10.78, 9.0, 1.72], [6.1, 8.79, 10.81], [8.66, 9.44, 5.78], [4.09, 4.43, 6.79], [3.29, 4.24, 1.14], [11.11, 10.36, 4.88], [10.22, 1.28, 7.67], [7.65, 6.23, 9.59], [6.67, 5.85, 5.73], [10.12, 5.32, 10.08], [3.24, 3.44, 4.55], [1.34, 6.62, 8.71], [4.99, 2.89, 10.28], [6.61, 10.31, 8.56], [3.6, 9.56, 4.89], [8.21, 2.45, 3.17], [7.78, 3.58, 0.52], [8.44, 7.1, 3.88], [4.82, 7.87, 8.83], [9.77, 6.14, 7.62], [5.49, 5.61, 0.2], [5.62, 7.89, 3.77], [3.3, 7.04, 6.55], [8.72, 6.61, 1.1], [8.44, 10.16, 0.0], [6.36, 3.04, 5.11], [3.86, 5.86, 4.05], [6.45, 5.28, 2.91], [7.69, 0.56, 6.75], [1.69, 11.1, 6.68], [0.3, 3.62, 8.17], [10.05, 4.26, 1.83], [7.3, 9.24, 2.06], [1.52, 8.85, 10.68], [8.28, 1.43, 9.68], [3.3, 5.14, 9.61], [4.71, 10.13, 1.93], [1.39, 5.23, 5.77], [10.91, 8.9, 7.56], [2.64, 0.83, 3.75], [2.55, 1.38, 8.9], [9.56, 4.43, 5.37]], "W": [[1.05, 8.15, 1.1], [9.01, 7.16, 8.91], [3.17, 5.46, 5.67], [6.76, 6.59, 4.11], [6.26, 10.17, 0.97]], "Zn": [[5.95, 6.97, 10.07], [4.17, 0.95, 2.47], [11.1, 0.76, 6.1], [4.35, 4.36, 2.9], [1.93, 10.43, 4.81], [8.92, 8.58, 1.07], [3.16, 6.93, 8.77], [6.71, 2.22, 10.77], [4.65, 2.79, 5.94], [0.02, 3.82, 6.25], [4.29, 8.67, 6.53], [7.18, 5.35, 1.08], [7.77, 4.08, 5.92], [0.61, 1.87, 9.13], [9.82, 6.16, 4.88], [5.14, 10.88, 5.23], [0.55, 6.98, 7.08], [4.01, 8.76, 3.2], [0.15, 9.52, 9.33], [3.77, 1.27, 10.38], [9.62, 4.23, 8.55], [1.27, 4.81, 9.42]]}}, "density": {"method": "The volume that VASP's r²SCAN+rVV10 gave after the learned potential's quench.", "known_error": "It was 4% from the measured density (root mean square) in 45 oxide glasses and dense films.", "g_per_cm3": 5.06}, "thermal_conductivity": {"method": "Calculated by the harmonic theory of Allen and Feldman, in r²SCAN+rVV10 without spin, by our plane-wave PAW DFT code. That relaxed the cell's atoms again at its volume, to 0.003 eV/Å, and found its force constants by perturbation theory, at 500 eV and Γ. They were interpolated to 4×4×4 wavevectors, with the long-ranged forces of the Born charges. A mode's diffusivity sums its couplings to the others by the heat flux, and we gave that sum's delta function a Gaussian's standard deviation of 0.99 meV, which is four spacings of the lower half of the modes. The modes have Bose–Einstein statistics, and the structure is frozen at every temperature. Anharmonicity, the long free paths of sound waves, any electrons' heat and a film's interfaces are left out.", "known_error": "It usually reads low, and it failed its check on films. For about 55 bulk oxide glasses at room temperature, it gave a median 0.8 of the measured value, and 0.65 to 1.1 for eight in ten. About a quarter of those were measured as diffusivities, which we multiplied by our own heat capacities. For 19 oxide and nitride films the median was 0.8 too, but that range was 0.5 to 1.6, and it predicted the changes between one laboratory's films no better than assuming none. In–Zn and In–Ga–Zn oxides read 0.45 to 0.75, and no oxide of Hf or Zr could be checked. Other temperatures are nearly unchecked, and the cold values can be much lower still, as Si₃N₄'s was at 100 K.", "at_300_k_w_per_m_k": 0.547, "along_x_y_and_z_at_300_k_w_per_m_k": [0.576, 0.589, 0.476], "by_temperature_w_per_m_k": {"100 K": 0.348, "150 K": 0.433, "200 K": 0.486, "250 K": 0.521, "300 K": 0.547, "400 K": 0.581, "500 K": 0.6, "600 K": 0.612}}, "dielectric_response": {"method": "Perturbation theory in r²SCAN+rVV10 by our DFT code, on a shifted 2×2×2 mesh, with the ions' part from the harmonic modes at Γ. One soft mode can dominate that part in a cell.", "known_error": "These weren't themselves checked against measurements. In 356 oxide cells both constants were a median 2% above those of a method in VASP, whose static constant erred by about 25% against measured oxides. That one was 1.6 to 1.8 times too high for five of nine films with much La or Zr, and only 0.4 to 0.6 of the four highest measured constants, those of Nb₂O₅, SrTa₂O₆, LaLuO₃ and a bismuth borate.", "electronic_dielectric_constant": 3.32, "static_dielectric_constant": 8.57, "mean_born_charges_e": {"Ge": 3.28, "O": -1.78, "W": 4.4, "Zn": 2.14}}, "run_times": ["r²SCAN+rVV10 relaxation, perturbation theory with a field and Allen–Feldman sums in our DFT code (100 atoms): 570 s on 16 vCPUs (AMD EPYC)."]}